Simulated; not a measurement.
{"formula": "FeIn2SnO6", "space_group": "P1", "property": "altermagnetism and spin splitting", "method": {"name": "r²SCAN+U (U = 2.5 eV on Fe)", "program": "dft", "known_error": "Its classing of a given order agreed with a second analysis for all 137 antiferromagnets in our tests, so it is as sure as the calculated order and structure."}, "notes": ["The values leave out spin–orbit coupling.", "The remaining notes are on the crystal's structure and ground state.", "In our tests on oxides, the gap in r²SCAN with a U missed measured ones by 0.5 eV on average, and was about as often too wide as too narrow.", "r²SCAN+U can choose the wrong magnetic order, or give one to a crystal that really has none."], "caution": "The crystal's structure or ground state is in some doubt; see the notes after the results.", "values": {"is_altermagnet": false, "largest_spin_moment_within_a_sphere_μB": 3.42}, "structure": {"cell": {"a": 5.393, "b": 5.43, "c": 5.7, "alpha": 91.18, "beta": 117.46, "gamma": 119.51}, "sites": [["Fe", "1a", 0, 0, 0], ["In", "1a", 0.4266, 0.2122, 0.6457], ["In", "1a", 0.4328, 0.714, 0.1537], ["Sn", "1a", 0.0103, 0.5049, 0.5211], ["O", "1a", 0.1948, 0.7901, 0.3282], ["O", "1a", 0.1985, 0.8964, 0.819], ["O", "1a", 0.4985, 0.6102, 0.8137], ["O", "1a", 0.5308, 0.4052, 0.3261], ["O", "1a", 0.9176, 0.1231, 0.3179], ["O", "1a", 0.918, 0.311, 0.8142]], "relaxed_in": "r²SCAN+U (U = 2.5 eV on Fe)", "starting_structure": "a calculated one from the Alexandria database"}, "ground_state": {"method": "r²SCAN+U", "program": "dft", "energy_above_hull_meV_per_atom": 27, "magnetic_order": "antiferromagnetic"}, "notes_on_the_results": {"notes": ["In the calculated order, spins are parallel out to 5.39 Å, and opposed in all of the Fe–Fe pairs at 5.43 Å and in all at 5.45 Å. The real crystal's pattern can be another.", "It isn't an altermagnet, since a translation takes one spin's atoms to the other's, which makes the two spins' bands the same at every k-point. None of the orders that were searched is one.", "The remaining notes are on the crystal's structure and ground state.", "The lowest calculated mixture of competing phases rests on the fitted energy of Fe, with which that metal's compounds are usually off by 0.1 eV for each of its atoms, and seldom by over 0.3. Alloys and other metal-rich compounds of Fe are left out in r²SCAN+U, and one of them might lower the mixture."]}}